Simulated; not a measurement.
{"material": "amorphous Si₆₄B₃₆ at 2.189 g/cm³", "family": "covalent amorphous films", "design": {"base": "B", "second": "Si", "second_percent": 64, "third": null, "third_percent": 0, "fourth": null, "fourth_percent": 0, "packing": 93}, "nominal_atomic_percent": {"B": 36.0, "Si": 64.0}, "method": "One cell of this glass, which learned potentials quenched from the melt and DFT then relaxed. One cell's values scatter about the glass's. Springs hindered gas molecules from forming while it was hot, and where there is Si they also hinder any O from bonding to C or H. The density is an input. So fast a quench leaves far more dangling bonds than a real film has, and the composition may really crystallise or unmix. VASP then calculated the cells in r²SCAN+rVV10 at one k-point, without spin. A cell counts as relaxed if no force is over 0.15 eV/Å. A learned potential proposes how the ions follow a strain or a field, and directions in which it slides are pinned. That can leave one cell's modulus a fifth too high. The moduli are Voigt's averages, an upper bound. Neighbours are counted within 0.4 Å of the sum of their covalent radii but not across four-membered rings, and their means are over the atoms other than hydrogen. The mean bond length averages each kind of bond's median, and leaves out bonds to hydrogen. The formation energy is from the elements' crystals and molecules, whose runs had their own cutoff and k-meshes, with no correction. The electrons' responses are plain r²SCAN's. The spectrum is of independent electrons on a finer mesh, with the empty bands raised by HSE06's shift. The index is at 633 nm, from ε∞ in a finite field, with that spectrum's dispersion. A defect's absorption can pull a cell's index below √ε∞.", "check_against_measurements": {"summary": "Against measurements on deposited films, at their measured densities, this method's mean error, and its root-mean-square error in a change, were: Young's modulus 15% high and 31% (9 cases, and 4 with no value); index 31% high and 76% (10 cases, and 7 with no value); dielectric constant κ 4% low and 23% (13 cases, and 1 with no value). Over amorphous materials of all sorts, they were 1% high and 2% for 50 bond lengths, and 1% high and 13% for 53 coordination numbers. The index did no better than predicting no change. No formation energy or thermal conductivity was compared.", "properties": {"Young's modulus": {"bar": "missed, with an error in a change of 31%, against a bar of 22% and 143% for predicting no change", "least_change_taken_as_resolved": "37%"}, "dielectric constant κ": {"bar": "missed, with an error in a change of 23%, against a bar of 15% and 40% for predicting no change", "least_change_taken_as_resolved": "27%"}, "mean bond length": {"bar": "missed, with an error in a change of 2.7% among films, against a bar of 2% and 22% for predicting no change", "least_change_taken_as_resolved": "4%"}, "mean coordination number": {"bar": "missed, with an error in a change of 13% (15% among films), against a bar of 10% and 69% for predicting no change", "least_change_taken_as_resolved": "17%"}}, "failed": {"refractive index": "an error in a change of 76%, against a bar of 3.5% and 18% for predicting no change"}}, "atoms_in_the_cell": {"B": 36, "Si": 64}, "density_g_per_cm3": 2.189, "youngs_modulus_gpa": 122.32, "mean_coordination": 4.42, "mean_bond_length_angstrom": 2.155, "formation_energy_ev_per_atom": 0.357, "pressure_gpa": -4.72, "bulk_modulus_gpa": 70.269, "shear_modulus_gpa": 50.551, "hse06_gap_between_levels_at_gamma_ev": 0.307, "failures": ["It gave no response to a field. Its gap in r²SCAN is under 0.25 eV, which is too narrow for a finite field."], "structure_from_the_learned_potential": {"cubic_cell_side_angstrom": 11.837, "positions_angstrom": {"B": [[2.264, 2.394, 10.956], [8.783, 3.874, 8.585], [7.948, 0.775, 7.209], [4.809, 0.668, 9.328], [8.123, 11.208, 8.322], [7.665, 1.557, 10.282], [0.013, 4.651, 8.964], [7.41, 3.778, 7.651], [0.788, 2.621, 11.662], [8.744, 0.88, 8.963], [6.201, 0.813, 6.601], [5.006, 11.685, 7.64], [7.167, 5.284, 4.611], [6.744, 11.088, 7.146], [2.072, 8.471, 2.44], [4.067, 9.168, 0.213], [9.204, 4.284, 10.331], [6.718, 8.179, 0.878], [10.781, 5.03, 10.481], [7.298, 9.823, 1.059], [7.176, 8.987, 4.012], [6.11, 2.16, 9.407], [7.759, 11.662, 10.06], [10.41, 3.69, 9.241], [1.693, 8.999, 9.769], [0.347, 7.947, 9.585], [5.536, 9.351, 1.017], [7.314, 10.379, 2.991], [8.734, 5.687, 4.658], [6.141, 0.695, 10.531], [1.97, 7.277, 9.572], [2.549, 6.743, 7.912], [6.727, 2.237, 7.426], [7.808, 2.337, 8.689], [6.109, 10.775, 1.781], [5.639, 4.935, 4.221]], "Si": [[8.564, 7.761, 1.621], [5.838, 5.718, 2.351], [5.331, 8.532, 9.375], [4.742, 1.878, 7.697], [10.69, 1.573, 9.34], [2.658, 10.218, 11.062], [0.256, 4.608, 0.166], [0.615, 6.47, 8.233], [2.868, 0.624, 10.133], [6.513, 7.593, 7.534], [9.877, 6.416, 6.224], [6.891, 2.035, 2.367], [5.67, 0.642, 0.777], [5.884, 5.237, 7.796], [6.478, 9.35, 5.904], [10.891, 10.544, 5.925], [3.788, 5.731, 4.62], [7.87, 5.452, 1.284], [0.828, 0.303, 8.747], [3.619, 5.334, 6.961], [7.429, 5.11, 10.869], [5.772, 8.051, 2.79], [8.727, 3.416, 1.95], [3.544, 7.941, 3.718], [3.506, 0.497, 1.993], [2.321, 4.594, 3.046], [5.011, 11.222, 3.456], [1.565, 3.33, 9.239], [2.087, 5.982, 11.153], [2.906, 2.345, 3.461], [8.521, 10.336, 11.342], [3.141, 8.612, 8.359], [0.236, 7.725, 2.808], [2.767, 3.098, 7.18], [3.75, 5.263, 1.271], [5.197, 3.027, 3.845], [6.097, 10.758, 9.182], [4.324, 9.659, 5.05], [8.683, 7.661, 3.964], [10.809, 8.297, 4.808], [11.644, 10.046, 9.518], [3.367, 10.604, 6.911], [11.055, 1.296, 11.665], [1.212, 11.623, 6.491], [0.097, 5.311, 2.517], [8.092, 0.321, 3.629], [2.374, 10.273, 1.526], [10.9, 2.715, 5.455], [3.012, 7.573, 0.874], [3.503, 4.011, 11.067], [8.817, 7.811, 7.84], [6.086, 1.046, 4.65], [10.814, 10.635, 11.698], [10.761, 8.407, 0.956], [1.476, 1.953, 5.468], [9.401, 0.721, 5.604], [10.793, 7.108, 10.759], [8.992, 2.56, 11.547], [10.477, 4.288, 7.257], [10.067, 4.291, 3.749], [5.572, 4.064, 9.926], [6.706, 7.349, 10.91], [9.73, 9.966, 7.941], [8.786, 8.171, 10.197]]}}, "structure_relaxed_by_dft": {"cubic_cell_side_angstrom": 11.837, "positions_angstrom": {"B": [[2.223, 2.4, 10.93], [8.785, 3.809, 8.594], [7.949, 0.752, 7.207], [4.817, 0.724, 9.314], [8.125, 11.208, 8.363], [7.64, 1.57, 10.3], [0.01, 4.687, 8.924], [7.443, 3.744, 7.511], [0.787, 2.67, 11.728], [8.73, 0.919, 8.955], [6.203, 0.769, 6.561], [5.003, 11.69, 7.634], [7.138, 5.264, 4.648], [6.736, 11.051, 7.164], [2.129, 8.472, 2.338], [4.249, 9.07, 11.751], [9.209, 4.212, 10.342], [6.748, 8.159, 0.928], [10.82, 5.062, 10.43], [7.291, 9.808, 1.073], [7.147, 8.952, 4.045], [6.083, 2.149, 9.548], [7.766, 11.677, 10.094], [10.445, 3.691, 9.247], [1.679, 9.025, 9.786], [0.336, 7.992, 9.545], [5.536, 9.305, 1.032], [7.261, 10.387, 3.081], [8.705, 5.683, 4.695], [6.136, 0.659, 10.588], [1.969, 7.34, 9.525], [2.554, 6.744, 7.844], [6.852, 2.242, 7.172], [7.719, 2.341, 8.687], [6.079, 10.729, 1.834], [5.598, 4.907, 4.237]], "Si": [[8.618, 7.661, 1.613], [5.811, 5.719, 2.366], [5.211, 8.684, 9.718], [4.838, 1.907, 7.668], [10.69, 1.595, 9.355], [2.68, 10.273, 11.032], [0.254, 4.632, 0.184], [0.623, 6.502, 8.152], [2.86, 0.649, 10.085], [6.47, 7.579, 7.674], [9.875, 6.44, 6.253], [6.909, 2.003, 2.358], [5.658, 0.604, 0.788], [5.881, 5.197, 7.79], [6.436, 9.303, 5.986], [10.883, 10.55, 5.915], [3.736, 5.721, 4.604], [7.823, 5.425, 1.253], [0.818, 0.284, 8.761], [3.639, 5.324, 6.939], [7.45, 5.092, 10.827], [5.756, 8.016, 2.81], [8.715, 3.425, 1.983], [3.546, 7.937, 3.703], [3.482, 0.531, 1.972], [2.286, 4.596, 3.022], [4.921, 11.182, 3.454], [1.559, 3.34, 9.217], [2.13, 5.955, 11.135], [2.892, 2.349, 3.455], [8.546, 10.348, 11.364], [3.244, 8.564, 8.358], [0.268, 7.755, 2.784], [2.822, 3.09, 7.195], [3.716, 5.26, 1.243], [5.178, 2.998, 3.849], [6.101, 10.814, 9.199], [4.281, 9.624, 5.076], [8.678, 7.649, 3.973], [10.818, 8.31, 4.8], [11.605, 10.058, 9.531], [3.33, 10.623, 6.928], [11.065, 1.329, 11.723], [1.178, 11.624, 6.496], [0.076, 5.346, 2.509], [8.111, 0.326, 3.627], [2.319, 10.321, 1.464], [10.891, 2.722, 5.467], [3.075, 7.626, 0.754], [3.509, 4.015, 11.043], [8.793, 7.837, 7.861], [6.053, 0.991, 4.621], [10.851, 10.669, 11.72], [10.779, 8.411, 0.942], [1.492, 1.97, 5.493], [9.411, 0.718, 5.615], [10.786, 7.143, 10.729], [8.961, 2.539, 11.585], [10.44, 4.301, 7.252], [10.068, 4.303, 3.765], [5.566, 4.071, 9.94], [6.816, 7.318, 10.946], [9.731, 9.968, 7.935], [8.811, 8.22, 10.193]]}}, "run_times": ["melt and quenches on learned NEPs in LAMMPS, and an anneal on PET-MAD-S 1.6, 6 runs (100 atoms): 2,131 to 3,939 s each on 4 vCPUs (AMD EPYC, Intel Xeon).", "r²SCAN+rVV10 relaxation in VASP, 6 runs (100 atoms): 269 to 835 s each on 16 vCPUs (AMD EPYC, Intel Xeon).", "r²SCAN response to a field in VASP (100 atoms): 1,363 s on 16 vCPUs (AMD EPYC).", "r²SCAN+rVV10 force constants in VASP (100 atoms): 461 s on 16 vCPUs (AMD EPYC).", "r²SCAN+rVV10 elastic constants in VASP, 6 runs (100 atoms): 443 to 701 s each on 16 vCPUs (AMD EPYC, Intel Xeon).", "HSE06 levels in VASP, 4 runs (100 atoms): 67 to 108 s each on 16 vCPUs (AMD EPYC).", "r²SCAN optical spectrum in VASP, 4 runs (100 atoms): 266 to 548 s each on 16 vCPUs (AMD EPYC, Intel Xeon).", "r²SCAN response to a field in VASP, with no result, 3 runs: 38 to 2,167 s each on 16 vCPUs (Intel Xeon)."]}